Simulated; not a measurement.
{"formula": "Ga4As3P", "space_group": "P-43m", "property": "point defect", "of": {"defect": "Mg on Ga's site"}, "method": {"name": "HSE06 supercell at one k-point, with the atoms held where r²SCAN left them after a search in PBEsol, and corrected for its size", "program": "VASP 6.6.1, with our DFT code for the band gap and the permittivities, and pydefect 0.10.1 for the correction", "known_error": "Only two deep acceptors' levels were checked, which were 0.06 and 0.13 eV deeper than measured."}, "notes": ["Charges from +1 to −1 were calculated, in a supercell of 48 atoms whose images lie 9.7 Å apart. There, at one mean-value k-point, away from Γ, VASP relaxed eight defect structures with PBEsol, and then, with r²SCAN, the best at each charge that the defect held. A relaxation stops, often at its first step in the second functional, once it is predicted to gain under 4 meV more in the first or 8 meV in the second, and that gain is counted. One that runs out of steps may have up to 50 meV left. The size correction (after Kumagai and Oba) uses a static permittivity of 12.9.", "Only the nearest neighbours are listed, so longer bonds may be left out.", "A shallow level's depth isn't the hybrid's own, since the model takes its mass and permittivity from the study in r²SCAN.", "The remaining notes are on the crystal's structure and ground state.", "The gap in r²SCAN is typically 20 to 30% too narrow, by our tests."], "values": {"host_band_gap_eV": 1.67, "stable_charges": [0, -1], "transition_levels": [{"charges": "0/-1", "above_valence_band_eV": 0.04, "below_conduction_band_eV": 1.63, "kind": "shallow acceptor"}]}, "structure": {"cell": {"a": 5.611}, "sites": [["Ga", "4e", 0.2457, 0.2457, 0.2457], ["As", "3c", 0, 0.5, 0.5], ["P", "1a", 0, 0, 0]], "relaxed_in": "r²SCAN", "starting_structure": "an ordered model of a disordered alloy, made by putting other elements into a structure from the Materials Project or the Crystallography Open Database and relaxing it with the learned potential PET-OMat"}, "ground_state": {"method": "r²SCAN", "program": "our DFT code", "energy_above_hull_meV_per_atom": 5, "magnetic_order": "none"}, "notes_on_the_results": {"notes": ["VASP then ran HSE06 on three of the defect's structures and on the perfect cell, with the atoms held. Those are the states that were stable in r²SCAN or might become so, and the hybrid hasn't tested any other charge. The valence-band top is the perfect cell's highest level, moved by r²SCAN's step from its k-point to the true top, and the gap of 1.7 eV is HSE06's by our DFT code.", "As the Fermi level rises through the gap, the defect's charge goes from 0 to −1. (0/−1) is shallow: no deeper state of its hole was found, and a hydrogen-like model with a calculated band mass of 0.45 free-electron masses binds it by roughly 0.037 eV. No positive state was found to be stable in the gap.", "Counting from the valence-band top, the study from r²SCAN's energies, in the same gap, has (0/−1) shallow, about 0.037 eV from the valence-band top by a hydrogen-like model.", "At a charge of −1, it has 1 P at 2.47 Å and 3 As at 2.52 Å, where Ga had 1 P at 2.39 Å and 3 As at 2.44 Å."]}, "run_times": {"this_property": ["Our DFT code, r²SCAN single point (8 atoms, 54 k-points): 6 s on 4 vCPUs (AMD EPYC).", "Our DFT code, HSE06 single point with band energies (8 atoms, 5×5×5 k-mesh, bands at 2 k-points): 35 s on 16 vCPUs (AMD EPYC).", "Our DFT code, r²SCAN single point with band energies (8 atoms, 5×5×5 k-mesh, bands at 4 k-points): 7 s on 4 vCPUs (AMD EPYC).", "Our DFT code, r²SCAN DFPT Γ-point phonons, permittivity and Born charges with their ground state (8 atoms, 128 k-points, 432-point k-mesh for the density and further k-points of its own for the field's response): 66 s on 16 vCPUs (AMD EPYC).", "pydefect, finite-size charge corrections, 8 runs: 2 s each on 4 vCPUs, summing to 16 s.", "Its runs, timed or not, include those on the perfect crystal, and the semilocal search for the defect's structures."]}}